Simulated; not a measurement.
{"formula": "Fe2PtAu", "space_group": "P4/mmm", "property": "Mössbauer parameters", "of": {"nucleus": "197Au"}, "method": {"name": "r²SCAN", "program": "dft", "known_error": "Those of linear gold(I) were 11 to 38% too small, and those of square-planar gold(III) up to 1.9 mm/s off, most of all where the measured one is near zero. These runs use the DFT code's usual PAW data, as the ground state did."}, "notes": ["The hyperfine field rests on the calculated magnetic order, leaves out its orbital and dipolar parts, which can be as large, and isn't given as a value. It has hardly been tested at this nucleus, and may be several times off.", "Spin–orbit coupling is left out, which can move the gradients at and beside Pt and Au. In our tests it moved some heavy elements' by next to nothing, and Bi's in Bi₂Se₃ by over half.", "The gradients are those of the magnetic state, whose order, uneven filling of the orbitals or slight distortion can give a site a gradient or an asymmetry that the structure's symmetry forbids.", "The remaining notes are on the crystal's structure and ground state.", "r²SCAN puts the magnetic metals Cr, Fe and Co too low in energy beside many of their compounds, so one that has been made can seem unstable, most of all where that element is among its competing phases.", "r²SCAN can give a metal moments that are too large, or that the real one lacks, and can choose the wrong order."], "values": {"sites": {"Au": {"isomer_shift_mm_per_s": null, "quadrupole_splitting_mm_per_s": 0.09, "Vzz_1e21_V_per_m2": 0.85, "asymmetry": 0, "Vzz_axis": "along c", "contact_hyperfine_field_T": null}}}, "structure": {"cell": {"a": 2.746, "c": 7.666}, "sites": [["Fe", "2g", 0, 0, 0.2399], ["Pt", "1c", 0.5, 0.5, 0], ["Au", "1d", 0.5, 0.5, 0.5]], "relaxed_in": "r²SCAN", "starting_structure": "a calculated one from the Alexandria database"}, "ground_state": {"method": "r²SCAN", "program": "dft", "energy_above_hull_meV_per_atom": 69, "magnetic_order": "ferromagnetic"}, "notes_on_the_results": {"notes": ["The parameters are for atoms at rest. Velocities are for the γ ray of 77.3 keV. The splitting has the sign of eQVzz, for the ground level's tabulated quadrupole moment Q of +547 mb (Stone, IAEA, INDC(NDS)-0833, 2021).", "At Au the isomer shift comes out as +2.42 mm/s.", "At Au the calculation gives a contact hyperfine field of −145.0 T, counted as positive along the crystal's net spin moment.", "By Löwdin's projections in the DFT code, Au's d orbitals hold 9.68 electrons, and dxy + dx²−y² − (dxz + dyz)/2 − dz² is +0.01, with z along the axis of Vzz. These counts move charge from anions to cations, so they compare only between sites with like neighbours, and to about 0.03 electron. A positive imbalance makes Vzz more positive, but uneven p orbitals, which aren't counted, often outweigh it.", "The isomer shift is against a source in Pt, from the density at the nucleus by a straight line that is fitted to the measured shifts of 12 sites. It misses those by nearly a fifth of their range, so the shift isn't given as a value."]}, "run_times": {"this_property": ["r²SCAN single point with electric field gradients (4 atoms, 16,820 k-points, spin-polarised): 41 s on 16 vCPUs (Intel Xeon).", "r²SCAN single point with electric field gradients on a coarser k-mesh as a check (4 atoms, 6,776 k-points, spin-polarised): 3.2 min on 4 vCPUs (Intel Xeon).", "r²SCAN single point (4 atoms, 3,468 k-points, spin-polarised): 91 s on 4 vCPUs (Intel Xeon).", "Together these used 30 vCPU-minutes."]}}